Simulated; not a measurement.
{"formula": "CsFe(SO4)2", "space_group": "P-3m1", "property": "refractive index and optical absorption", "method": {"name": "r²SCAN+U by independent particles, moved to HSE06's gap, without excitons, local fields, phonons or spin–orbit coupling", "program": "dft", "known_error": "We have no test on magnets, and in our tests on 54 other crystals with direct gaps over 1.2 eV, it missed the refractive index measured below the gap by 3% on average."}, "notes": ["In a magnet one shift for all transitions is crude, and those within an ion's own shell, which colour many such crystals, are missing.", "The onsets share the error of HSE06's gap. In our tests on 44 magnetic insulators of 3d metals, HSE06 missed the measured gap, mostly an edge of absorption, by 0.7 eV on average, and was usually too wide.", "The remaining notes are on the crystal's structure and ground state.", "In our tests on oxides, the gap in r²SCAN with a U missed measured ones by 0.5 eV on average, and was about as often too wide as too narrow.", "r²SCAN+U can choose the wrong magnetic order, or give one to a crystal that really has none."], "caution": "Some of these results are doubtful; see the notes after them.", "structure": {"cell": {"a": 5.165, "c": 8.5}, "sites": [["Cs", "1a", 0, 0, 0], ["Fe", "1b", 0, 0, 0.5], ["S", "2d", "1/3", "2/3", 0.3003], ["O", "2d", "1/3", "2/3", 0.1296], ["O", "6i", 0.1775, 0.8225, 0.3588]], "relaxed_in": "r²SCAN+U (U = 2.5 eV on Fe)", "starting_structure": "a calculated one from the Materials Cloud three-dimensional crystals database, as copied in the data set Massive Atomic Diversity"}, "values": {"refractive_index_at_long_wavelengths": 1.66, "electronic_permittivity": 2.75, "refractive_index_at_589_nm": 1.71, "refractive_index_at_589_nm_by_polarisation": {"across c": 1.71, "along c": 1.7}, "birefringence_at_long_wavelengths": 0.003, "birefringence_at_589_nm": 0.008, "abbe_number": 15, "onset_of_direct_absorption_at_1_per_μm_eV": 3.49, "onset_above_band_gap_eV": 0.17, "onset_of_direct_absorption_at_10_per_μm_eV": 3.64, "direct_absorption_at_589_nm_per_μm": 0, "efficiency_of_an_ideal_solar_cell_0.5_μm_thick_by_direct_absorption_percent": 1.5}, "ground_state": {"method": "r²SCAN+U", "program": "dft", "energy_above_hull_meV_per_atom": 28, "magnetic_order": "antiferromagnetic"}, "notes_on_the_results": {"notes": ["Every transition is moved up by 1.12 eV, which makes the least direct gap 3.33 eV, as in HSE06. That is also its band gap.", "The transition across r²SCAN+U's least direct gap is forbidden or nearly so: its Kane energy 2|p|²/m is under 0.01 eV. No transition at that point up to 3.0 eV higher has a mean Kane energy of 1 eV.", "Some polarisation reaches 1 per μm at 3.40 eV, and at 3.56 eV all of them do, a spread of 0.16 eV. By axis, it is first reached at 3.54 eV across c and 3.44 eV along c.", "Up to 10 eV, the mean ε₂, smoothed, has 5 peaks, of which the lowest in energy and the most prominent are 2.8 at 4.0 eV, 0.89 at 4.8 eV, 1.6 at 6.8 eV and 0.31 at 7.7 eV.", "The order of its spins splits polarisations that the given structure makes alike, so the spread of the onsets is unsure, and the birefringence may owe something to that order.", "The remaining notes are on the crystal's structure and ground state.", "The crystal lies 28 meV per atom above another structure of this formula, one from the Materials Project in space group P-3.", "A non-collinear magnetic order, of which none was calculated, is likely to be lower."]}, "run_times": {"this_property": ["HSE06 single point with band energies (24 atoms, 24 k-points, bands at 5 k-points, spin-polarised): 59 s on 16 vCPUs (AMD EPYC).", "r²SCAN+U single point with independent-particle optics, 2 runs (24 atoms, 144 k-points, spin-polarised): 89 s (1 k-point for the optics, 46 empty bands) and 19 min (90 empty bands) on 16 vCPUs (AMD EPYC).", "Together these used 5.8 vCPU-hours."]}}